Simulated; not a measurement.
{"formula": "Pt6ZnGa8", "space_group": "R-3", "property": "orbital make-up of the electronic states", "method": {"name": "r²SCAN, with Löwdin's projections of the states", "program": "our DFT code", "known_error": "In our tests on 61 crystals, our DFT code and VASP agreed within 0.05 eV on a centre and 1 point on a share nine times in ten, but another choice of orbitals often changes a share by 10 to 60% of itself, and typically moves a centre by 0.1 eV, or by 0.3 for an early metal's d and 0.7 for a metal's p."}, "notes": ["Our DFT code projects the states on free atoms' orbitals, made orthogonal by Löwdin's method, and our own script averages over energy, so counts and shares are approximate.", "A shell's centre is the mean energy of the middle 80% of its filled states, over all its element's atoms, and its marks are the means around their 10% and 90% points. Its count includes its share of the bonds, so a formally empty shell has one too.", "In our tests against measurement (in arXiv:1505.05245 and arXiv:2007.11150), r²SCAN put the d states of Zn and Cd 1.6 to 3.2 eV too high.", "Energies are from the Fermi level, and states are counted down to −12 eV, or −17 for Zn 3d, Ga 4s and Ga 4p. A shell may have gaps between its marks, so its centre is a mean and needn't be a level. Weight in a distant band can pull a mark far out, and the centre too.", "Densities of states are of both spins, and are converged to about 5%, except beside narrow peaks and in dips. Those at the Fermi level are averaged over about 0.1 eV, so beside a steep edge they take in its tail.", "The rest of the states lies in shells that aren't named, such as most elements' outer s, or in no orbital, as between the atoms. Most metals' empty p shells aren't projected on, so their neighbours' counts and shares take in part of that weight.", "These states are calculated without spin–orbit coupling, which would split Pt 5d."], "structure": {"cell": {"a": 7.347, "c": 15.663}, "sites": [["Pt", "18f", 0.0008, 0.3373, 0.9441], ["Zn", "3a", 0, 0, 0], ["Ga", "6c", 0, 0, 0.3331], ["Ga", "18f", 0.0024, 0.3262, 0.1179]], "relaxed_in": "r²SCAN", "starting_structure": "a calculated one from the Alexandria database"}, "values": {"filled_shells": {"Pt 5d": {"electrons_per_atom": 9.0, "centre_eV": -3.98, "lower_mark_eV": -6.3, "upper_mark_eV": -2.1}, "Zn 3d": {"electrons_per_atom": 10.0, "centre_eV": -7.6, "lower_mark_eV": -8.0, "upper_mark_eV": -6.5}, "Ga 4s": {"electrons_per_atom": 1.1, "centre_eV": -7.36, "lower_mark_eV": -10.2, "upper_mark_eV": -2.3}, "Ga 4p": {"electrons_per_atom": 2.1, "centre_eV": -4.34, "lower_mark_eV": -8.8, "upper_mark_eV": -0.8}}, "states_at_the_fermi_level_per_eV_per_atom": 0.22, "mean_states_per_eV_per_atom_in_ranges_from_the_fermi_level": {"−1.5 to 0 eV": 0.35, "−0.3 to 0 eV": 0.25, "0 to 0.3 eV": 0.2, "0 to 1.5 eV": 0.2}, "shares_at_the_fermi_level_percent": {"Ga 4p": 45, "Pt 5d": 28, "Ga 4s": 13, "the rest": 13}, "states_at_the_fermi_level_per_eV_per_atom_of_its_element": {"Pt 5d": 0.15, "Zn 3d": 0.01, "Ga 4s": 0.052, "Ga 4p": 0.18}}, "ground_state": {"method": "r²SCAN", "program": "our DFT code", "energy_above_hull_meV_per_atom": 7, "magnetic_order": "none"}, "notes_on_the_results": {"notes": ["Within 1.5 eV of the Fermi level the density of states, per eV and atom and averaged over about 0.1 eV, is highest (0.48) at −1.40 eV. Within 1.5 eV of the Fermi level it is lowest (0.17) at +1.35 eV."]}, "run_times": {"this_property": ["Our DFT code, r²SCAN single point with density of states (15 atoms, 6×6×6 k-mesh, 11×11×11 k-mesh for the density of states): 43 s on 16 vCPUs (AMD EPYC)."]}}